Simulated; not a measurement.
{"formula": "TiSnS4", "space_group": "P2/m", "property": "one free layer's structure and bands, and the energy to peel it off the crystal", "method": {"name": "r²SCAN+rVV10, with HSE06 for the gap that is marked so", "program": "dft", "known_error": "In our tests its exfoliation energies lay within the wide scatter of measurements for three crystals and 35% under the one measurement for a fourth, the gaps of 11 monolayers were on average a fifth narrower than tunnelling spectra give on a substrate (which itself narrows them), and the ionisation energies of three dichalcogenides were within 0.15 eV of the usual values on a substrate, so that with the narrow gaps their affinities came out 0.4 to 0.6 eV too large, while wide-gap BN's ionisation energy was 1.5 eV too small. Those tests were all without HSE06."}, "notes": ["The layer's other figures leave out spin–orbit coupling.", "The shortest contact between the crystal's layers is S–S.", "The layer was relaxed with about 14 Å of vacuum between its images, keeping its symmetry, and wasn't tested for distortions or unstable vibrations. Its cell is converged to about 0.3% by its stress, with any steps made between relaxations in fixed cells.", "The space group and the ground state are the bulk crystal's, as are the sizes of the errors in the later notes, though their warnings about the method hold for the layer too."], "caution": "Some of these results are doubtful; see the notes after them.", "values": {"exfoliation_energy_meV_per_Å2": 17.8, "exfoliation_energy_meV_per_atom": 65, "layer_band_gap_eV": 0.38, "layer_gap_is_direct": false, "layer_least_direct_gap_eV": 1.0, "layer_valence_top_at": "Γ", "layer_conduction_bottom_at": "S", "layer_band_gap_hse06_eV": 0.88, "layer_band_gap_with_spin_orbit_eV": 0.36, "layer_ionisation_energy_eV": 6.73, "layer_electron_affinity_eV": 6.36, "layer_magnetic_order": "none", "layer_thickness_between_outermost_nuclei_Å": 2.88, "layer_strain_when_freed_percent": 0.0, "layer_spacing_in_the_crystal_Å": 5.83, "shortest_contact_between_layers_Å": 3.61}, "structure": {"free_layer": {"layer_group_in_its_standard_setting": "p2/m11", "cell": {"a": 3.535, "b": 6.24, "gamma": 90.0}, "columns": ["element", "x", "y", "height_Å"], "atoms": [["Ti", 0.0, 0.0, 0.0], ["Sn", 0.5, 0.5, 0.0], ["S", 0.0, 0.3254, -1.44], ["S", 0.5, 0.8495, -1.402], ["S", 0.5, 0.1505, 1.402], ["S", 0.0, 0.6746, 1.44]], "relaxed_in": "r²SCAN+rVV10"}, "bulk_crystal": {"cell": {"a": 6.24, "b": 3.535, "c": 5.831, "beta": 91.04}, "sites": [["Ti", "1a", 0, 0, 0], ["Sn", "1e", 0.5, 0.5, 0], ["S", "2m", 0.3207, 0, 0.7532], ["S", "2n", 0.1543, 0.5, 0.2406]], "relaxed_in": "r²SCAN+rVV10", "starting_structure": "a calculated one from the Alexandria database"}}, "ground_state": {"method": "r²SCAN+rVV10", "program": "dft", "energy_above_hull_meV_per_atom": 73, "magnetic_order": "none"}, "notes_on_the_results": {"notes": ["Where the edges lie is less sure than the gap, since other valleys may come close.", "In HSE06, by the DFT code, at the same positions and without spin–orbit coupling, the layer's gap is 0.88 eV, indirect by 0.72 eV. The crystal's gap in HSE06 is 0.44 eV.", "In the DFT code's r²SCAN+rVV10, the layer's gap is 0.36 eV with spin–orbit coupling and 0.38 eV without.", "The remaining notes are on the crystal's structure and ground state.", "The ground state's bands, in r²SCAN+rVV10, touch or overlap only slightly, and that functional can close a real gap."]}, "run_times": {"this_property": ["r²SCAN+rVV10 single point, 9 runs (6 atoms, 1,728 k-points): 8 to 38 s each on 16 vCPUs, summing to 3.5 min.", "r²SCAN+rVV10 single point, 3 runs (6 atoms): from 7 s (45 k-points, cell with vacuum) to 13 s (144 k-points, cell with vacuum) on 4 vCPUs (AMD EPYC), summing to 29 s.", "r²SCAN+rVV10 relaxation in a fixed cell, 3 runs (6 atoms, 144 k-points, cell with vacuum, 4 steps): 6 to 9 s each on 16 vCPUs (AMD EPYC), summing to 24 s.", "r²SCAN+rVV10 single point with band energies, 2 runs (6 atoms, 45 k-points, bands at 127 k-points, cell with vacuum): 7 s each on 16 vCPUs (AMD EPYC).", "r²SCAN+rVV10 single point with band energies, 2 runs (6 atoms, 45 k-points, bands at 40 k-points, cell with vacuum): 11 to 14 s each on 4 vCPUs (AMD EPYC).", "HSE06 single point with band energies (6 atoms, 70 k-points, bands at 6 k-points): 34 s on 32 vCPUs (AMD EPYC).", "HSE06 single point (6 atoms, 70 k-points): 27 s on 32 vCPUs (AMD EPYC).", "HSE06 single point, 2 runs (6 atoms, 128 k-points): 10 s each on 16 vCPUs (AMD EPYC).", "r²SCAN+rVV10+SOC single point with band energies (6 atoms, 30 k-points, bands at 13 k-points): 7 s on 16 vCPUs (AMD EPYC).", "Together these used 1.8 vCPU-hours."]}}